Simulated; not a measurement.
{"step": "Al(N(CH3)2)(Cp)* → Al(Cp)* + N(CH3)2*", "abbreviations": {"Cp": "cyclopentadienyl, C5H5"}, "face": "IrAl(110)", "about": "Part of a network of reactions for the thermal atomic layer deposition of IrAl on itself. The slab was cut from the crystal at rev-vdW-DF2's lattice (a = 3.006 Å), and is 6.5 Å thick, with its lowest 50% of atoms held and Al and Ir outermost. In rev-vdW-DF2 it had the lowest surface energy, by only 1 to 3%, of 8 endings of 5 low-index faces that aren't polar, each in its smallest cell, at chemical potentials midway between those of the film's equilibria with its two neighbouring solids. In rev-vdW-DF2's tests of this slab with Cl, CO and an adatom, a finer k-mesh than the energies' moved an energy of adsorption by up to 0.04 eV (2.2%), a wider cell (where the site was the same) by 0.02 eV (1.0%), and more held layers by 0.08 eV (4.1%), where the percentages are of those energies' mean size.", "method": "Plane-wave PAW DFT in our DFT code. rev-vdW-DF2 made the structures and vibrations, from starts that learned potentials proposed, and r²SCAN+rVV10, optB88-vdW and RPBE are single points on those structures. optB88-vdW is close kin to rev-vdW-DF2, so their agreement shows little, and RPBE has no dispersion, so it binds large fragments too weakly. A star marks what is adsorbed. Each fragment is alone in its cell on a clean face, where a film that grows is crowded and rough. Energies are electronic, with no zero-point energy unless they say so. The slab is Al32Ir32, with its lowest 32 atoms held, in a cell of 1.02 nm² by 25 Å, with a dipole correction. Its k-mesh is 2×2 shifted for structures and 3×3 for energies, which are extrapolated from a Gaussian smearing of 0.2 eV. Each energy had a search for lower electronic states. rev-vdW-DF2's also tested for a magnet, and the other methods have spin only where it found one. Wavenumbers are with the slab held still, so by the reduced mass the stretch of a bond to one of its atoms is too low, by up to about half where that atom is much the lighter. Reactants and products are each at their lowest found, and apart, from runs that aren't among those timed here. Atoms count as bonded within 1.22 times the sum of their covalent radii plus 0.1 Å, and hollows of different stacking aren't told apart.", "search": "The learned potential PET-MAD began 18 scans and 40 guesses with the bonds half made, and refined the lowest, which it also tried at 24 other places. Another learned potential climbed from 32 copies of the lowest tops. A second search began from a low pose of Al(N(CH3)2)(Cp)* that DFT had relaxed, and DFT also tried pulling that apart. DFT tried 1 of the lowest paths, and a lower one may exist. Moves between sites and conformers are taken to be faster than the step. One calculator jumped between all these structures, which is the likely cause of any warning on its trajectory's energy.", "known_errors": ["Against 15 barriers of small molecules on Ru, Rh, Ir and NiAl, derived from measurements (three are those of functionals that match molecular beams, one of them RPBE), the mean absolute error was 0.41 eV (46% of the mean size) in rev-vdW-DF2, 0.50 (55%) in r²SCAN+rVV10, 0.35 (39%) in optB88-vdW and 0.16 (18%) in RPBE. On average rev-vdW-DF2 put the 7 from the gas 0.56 eV (77%) too low, the 5 splittings on the surface 0.29 eV (31%) too low and the 3 recombinations 0.28 eV (22%) too high. In rev-vdW-DF2, 29 differences between them of over 0.2 eV (0.87 on average) were 58% off, and 86% had the right sign. So rev-vdW-DF2 missed our pass mark (0.2 eV and 25%, with differences under 50% off and 85% right in sign). RPBE met it. Trends between faces are barely tested. No measured case had a halogen, a precursor or a large ligand, or was on Mo or a silicide.", "In all 26 whole reactions that were checked against tabulated enthalpies (of metal halides, carbonyls and RuO₄), all four methods put the way from the gaseous precursor to the film too far uphill, by a mean 1.6 to 1.9 eV a molecule (47% to 57% of the mean size). Their spread doesn't show this error, and how it's shared among the steps is unknown.", "A random 162 steps were searched again on PET-MAD alone, about three times as hard and from another seed. In rev-vdW-DF2 its top was over 0.1 eV lower (about 14% of a typical barrier) in 24, and that much higher in 11. Only 10 of the lower ones were converged saddles that lead to the products, and those were at most 0.5 eV lower.", "As a test of the program alone, VASP made r²SCAN+rVV10 single points on the same structures for 1099 steps of smaller fragments without spin. Its barriers differed from our DFT code's by a mean 0.004 eV (0.6% of their mean size), and by at most 0.03."], "outcome": "The top is a saddle that was converged on DFT's forces, with a negative curvature along its mode. DFT relaxations from its two sides gave the structures before and after it. Those could stop at 0.05 eV/Å, so either may be a shelf and no true minimum.", "top_above_the_reactants_eV": {"rev-vdW-DF2": 1.18, "r²SCAN+rVV10": 1.4, "optB88-vdW": 0.93, "RPBE": 0.95, "range": "0.47 eV, 42% of their mean size (0.47 eV without RPBE)"}, "reaction_energy_eV": {"rev-vdW-DF2": 0.45, "r²SCAN+rVV10": 0.54, "optB88-vdW": 0.29, "RPBE": 0.14, "range": "0.40 eV, 113% of their mean size (0.25 eV without RPBE)", "signs": "agree"}, "rates": {"about": "By transition-state theory, at kT/h over the highest in free energy of the top and the two sides, with no tunnelling, diffusion or count of equivalent paths. Where two fragments meet, a constant is per site, and is to be multiplied by both coverages. The adsorbate's atoms vibrate harmonically on a rigid slab, with imaginary modes and those under 50 cm⁻¹ raised to that, which understates the entropy of what is loosely bound.", "°C": [200, 300, 400], "forward": {"rev-vdW-DF2_zero_point_change_to_the_top_eV": 0.02, "rev-vdW-DF2_prefactor_over_the_top_at_300_°C_per_s": "2.5e+13", "log10_rate_constant_per_s": {"rev-vdW-DF2": [0.6, 2.8, 4.5], "r²SCAN+rVV10": [-1.8, 0.9, 2.8], "optB88-vdW": [3.3, 5.1, 6.4], "RPBE": [3.0, 4.9, 6.2], "range": [5.1, 4.2, 3.6], "range_without_RPBE": [5.1, 4.2, 3.6]}}, "backward": {"rev-vdW-DF2_zero_point_change_to_the_top_eV": -0.02, "rev-vdW-DF2_prefactor_over_the_top_at_300_°C_per_s": "4.9e+12", "log10_rate_constant_per_s": {"rev-vdW-DF2": [5.1, 6.5, 7.4], "r²SCAN+rVV10": [3.7, 5.3, 6.4], "optB88-vdW": [6.0, 7.2, 8.1], "RPBE": [4.2, 5.8, 6.8], "range": [2.3, 1.9, 1.7], "range_without_RPBE": [2.3, 1.9, 1.7]}}}, "in_rev-vdW-DF2": {"apart": {"Al(N(CH3)2)(Cp)*": "Al to 2 Al and 2 Ir; C to 1 Ir (×4); C to 1 Al", "Al(Cp)*": "Al to 2 Al and 2 Ir", "N(CH3)2*": "N to 1 Al and 1 Ir"}, "along_the_path": {"before": {"eV_against_the_top_on_the_structures_mesh": -0.75, "parting_Al1–N6_Å": 1.95, "bonded": "Al to 2 Al and 2 Ir; N to 1 Al"}, "top": {"eV_against_the_top_on_the_structures_mesh": 0.0, "parting_Al1–N6_Å": 2.85, "bonded": "Al to 2 Al and 2 Ir; N to 1 Al"}, "after": {"eV_against_the_top_on_the_structures_mesh": -0.46, "parting_Al1–N6_Å": 3.6, "bonded": "Al to 2 Al and 2 Ir; N to 1 Al and 1 Ir"}}, "at_the_top": {"bonds_to_the_slab_Å": {"Al1–Ir(s)": [2.5, 2.54], "Al1–Al(s)": [2.82, 2.88], "N6–Al(s)": [1.93]}, "own_bonds_Å": {"C2–N6": 1.46, "N6–C7": 1.46, "Al1–C11": 2.32, "Al1–C13": 2.18, "C11–C13": 1.43, "Al1–C15": 2.23, "C13–C15": 1.43, "Al1–C17": 2.4, "C15–C17": 1.42, "Al1–C19": 2.45, "C11–C19": 1.42, "C17–C19": 1.41}, "bader_charge_e": 0.49, "bader_charges_e": {"Al1": 1.92, "C2": 0.32, "N6": -1.28, "C7": 0.33, "C11": -0.19, "C13": -0.29, "C15": -0.26, "C17": -0.17, "C19": -0.15}, "work_function_eV": {"clean": 5.22, "with_it": 4.25}, "d_band_centre_of_the_bonded_atoms_when_clean_eV": -1.69, "largest_move_of_a_slab_atom_Å": 0.3, "wavenumbers_cm-1": "140i 55 62 69 91 124 142 157 172 192 207 222 245 256 286 320 450 484 585 597 776 786 806 833 842 865 892 910 1000 1006 1021 1053 1058 1059 1102 1119 1121 1198 1246 1338 1344 1376 1390 1401 1417 1422 1424 1430 1451 2853 2870 2905 2920 2934 2958 3118 3128 3141 3147 3157", "structure_Å": "Al1 0.00 0.00 1.88; C2 2.66 -2.51 2.85; H3 3.71 -2.78 3.04; H4 2.16 -2.43 3.84; H5 2.19 -3.33 2.29; N6 2.55 -1.25 2.11; C7 3.22 -0.20 2.87; H8 4.31 -0.37 2.94; H9 2.82 -0.15 3.90; H10 3.06 0.79 2.41; C11 -1.30 -0.67 3.68; H12 -1.71 -1.67 3.70; C13 0.03 -0.30 4.04; H14 0.78 -0.97 4.45; C15 0.18 1.10 3.81; H16 1.07 1.69 3.98; C17 -1.07 1.59 3.32; H18 -1.27 2.61 3.00; C19 -1.97 0.51 3.25; H20 -2.98 0.56 2.85; Al(s) -1.69 1.22 -0.11; Al(s) 1.94 -1.29 0.28; Ir(s) -0.73 -1.26 -0.15; Ir(s) 0.96 1.16 -0.16"}}, "doubts": ["Some of these results are doubtful; see the notes after them."], "notes_on_the_results": {"doubts": ["Al(N(CH3)2)(Cp)* has a ring that lies on the slab, and holds its Al by only one carbon, so it's well on the way to splitting."]}, "run_times": ["a search for a fragment's poses with the learned potential PET-MAD (84 atoms): 552 s on 16 vCPUs (AMD EPYC).", "a search for a step's saddles with the learned potential PET-MAD, 2 runs (84 atoms): 713 to 872 s each on 16 vCPUs (AMD EPYC).", "rev-vdW-DF2 search for a saddle and its ends in our DFT code, with the learned potential PET-MAD choosing the steps, 3 runs (84 atoms): 362 to 922 s each on 16 vCPUs (AMD EPYC, Intel Xeon).", "rev-vdW-DF2 relaxation of a slab in our DFT code (64 atoms): 18 s on 16 vCPUs (AMD EPYC).", "rev-vdW-DF2 single point on a slab in our DFT code, with a search for lower electronic states, 3 runs (64 to 84 atoms): 13 to 205 s each on 16 vCPUs (AMD EPYC).", "r²SCAN+rVV10 single point on a slab in our DFT code, with a search for lower electronic states, 2 runs (64 to 84 atoms): 79 to 97 s each on 16 vCPUs (AMD EPYC).", "optB88-vdW single point on a slab in our DFT code, with a search for lower electronic states, 2 runs (64 to 84 atoms): 30 to 35 s each on 16 vCPUs (AMD EPYC).", "RPBE single point on a slab in our DFT code, with a search for lower electronic states, 2 runs (64 to 84 atoms): 19 to 26 s each on 16 vCPUs (AMD EPYC).", "searches for saddles and their ends with a learned potential, and not DFT (84 atoms): 23 s on one shared H100.", "rev-vdW-DF2 force constants of an adsorbate by finite differences in our DFT code, 4 runs (84 atoms): 308 to 1,575 s each on 16 vCPUs (AMD EPYC, Intel Xeon)."]}